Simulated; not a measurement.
{"formula": "WBe22", "space_group": "Fd-3m", "property": "plasma frequency and Fermi velocity", "method": {"name": "r²SCAN", "program": "The DFT code and BoltzTraP2 26.3.1", "known_error": "In our tests on 28 metals, its plasma frequencies missed the measured ones by 13% in the median and were mostly too high, most of all in the magnets Fe and FeSn, at 1.7 and 2.6 times the measured."}, "notes": ["BoltzTraP2 interpolated the bands from 145 irreducible k-points. The sums over the Fermi surface are at 300 K, without spin–orbit coupling. The plasma frequency is Drude's, unscreened. All electrons are taken to have one mean free path λ, which isn't calculated. Correlations that make electrons heavier are left out."], "structure": {"origin_choice": 2, "cell": {"a": 11.554}, "sites": [["W", "8a", 0.125, 0.125, 0.125], ["Be", "16c", 0, 0, 0], ["Be", "16d", 0.5, 0.5, 0.5], ["Be", "48f", 0.4904, 0.125, 0.125], ["Be", "96g", 0.0598, 0.0598, 0.3238]], "relaxed_in": "r²SCAN", "starting_structure": "a calculated one from the Materials Project"}, "values": {"plasma_frequency_eV": 3.82, "rms_fermi_velocity_1e5_m_per_s": 5.61, "resistivity_times_mean_free_path_1e-16_ohm_m2": 19.8}, "ground_state": {"method": "r²SCAN", "program": "dft", "energy_above_hull_meV_per_atom": 19, "magnetic_order": "none"}, "notes_on_the_results": {"notes": ["On their own k-mesh, these sums have 0.15 states per eV and atom at the Fermi level."]}, "run_times": {"this_property": ["r²SCAN single point with band energies, 7 runs (46 atoms, 5×5×5 k-mesh): from 8 s (bands at 16 k-points) to 33 s (bands at 320 k-points) on 16 vCPUs (AMD EPYC), summing to 2.4 min.", "BoltzTraP2, band interpolation and Boltzmann transport, 4 runs (46 atoms, 6 bands): from 5 s (16 irreducible k-points) to 6 s (29 irreducible k-points) on 4 vCPUs (Intel Xeon), summing to 21 s.", "Together these used 40 vCPU-minutes."]}}